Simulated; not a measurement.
{"formula": "BaCuP2O7", "space_group": "P-1", "property": "altermagnetism and spin splitting", "method": {"name": "r²SCAN", "program": "dft", "known_error": "Its classing of a given order agreed with a second analysis for all 137 antiferromagnets in our tests, so it is as sure as the calculated order and structure."}, "notes": ["The remaining notes are on the crystal's structure and ground state.", "r²SCAN can choose the wrong magnetic order, or give one to a crystal that really has none."], "caution": "The crystal's structure or ground state is in some doubt; see the notes after the results.", "structure": {"cell": {"a": 5.225, "b": 7.425, "c": 7.598, "alpha": 103.08, "beta": 91.38, "gamma": 95.75}, "sites": [["Ba", "2i", 0.1946, 0.2764, 0.4268], ["Cu", "2i", 0.1803, 0.1441, 0.9018], ["P", "2i", 0.2885, 0.6885, 0.9019], ["P", "2i", 0.3106, 0.7662, 0.283], ["O", "2i", 0.0871, 0.888, 0.2949], ["O", "2i", 0.0908, 0.8325, 0.9163], ["O", "2i", 0.2184, 0.5234, 0.7499], ["O", "2i", 0.2739, 0.6205, 0.0897], ["O", "2i", 0.2983, 0.6564, 0.4275], ["O", "2i", 0.4282, 0.1189, 0.7111], ["O", "2i", 0.4368, 0.2189, 0.1012]], "relaxed_in": "r²SCAN", "starting_structure": "a measured one from the Crystallography Open Database"}, "values": {"is_altermagnet": false, "largest_spin_moment_within_a_sphere_μB": 0.72}, "ground_state": {"method": "r²SCAN", "program": "dft", "energy_above_hull_meV_per_atom": 0, "magnetic_order": "antiferromagnetic"}, "notes_on_the_results": {"notes": ["In the calculated order, spins are parallel out to 3.34 Å, and opposed in all of the Cu–Cu pairs at 4.54 Å and in all at 5.23 Å. The real crystal's pattern can be another.", "It isn't an altermagnet, since a translation takes one spin's atoms to the other's, which makes the two spins' bands the same at every k-point. None of the orders that were searched is one.", "The remaining notes are on the crystal's structure and ground state.", "Without a U, the gap in r²SCAN of a compound with moments on an open d shell can be several times too narrow."]}}